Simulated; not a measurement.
{"formula": "Zr5TaRu6", "space_group": "Immm", "property": "plasma frequency and Fermi velocity", "method": {"name": "r²SCAN", "program": "The DFT code and BoltzTraP2 26.3.1", "known_error": "In our tests on 28 metals, its plasma frequencies missed the measured ones by 13% in the median and were mostly too high, most of all in the magnets Fe and FeSn, at 1.7 and 2.6 times the measured."}, "notes": ["BoltzTraP2 interpolated the bands from 9786 irreducible k-points. The sums over the Fermi surface are at 300 K, without spin–orbit coupling. The plasma frequency is Drude's, unscreened. All electrons are taken to have one mean free path λ, which isn't calculated. Correlations that make electrons heavier are left out."], "values": {"plasma_frequency_eV": 4.54, "rms_fermi_velocity_1e5_m_per_s": 5.79, "resistivity_times_mean_free_path_1e-16_ohm_m2": 15.6, "lowest_plasma_frequency_eV": 4.44, "highest_plasma_frequency_eV": 4.69, "resistivity_times_mean_free_path_along_best_axis_1e-16_ohm_m2": 15.1, "resistivity_times_mean_free_path_along_worst_axis_1e-16_ohm_m2": 15.9}, "structure": {"cell": {"a": 4.581, "b": 6.48, "c": 13.746}, "sites": [["Zr", "2a", 0, 0, 0], ["Zr", "4i", 0, 0, 0.3347], ["Zr", "4j", 0.5, 0, 0.167], ["Ta", "2d", 0.5, 0, 0.5], ["Ru", "4h", 0, 0.2437, 0.5], ["Ru", "8l", 0, 0.2534, 0.1638]], "relaxed_in": "r²SCAN", "starting_structure": "a calculated one from the Alexandria database"}, "ground_state": {"method": "r²SCAN", "program": "dft", "energy_above_hull_meV_per_atom": 12, "magnetic_order": "none"}, "notes_on_the_results": {"notes": ["The plasma frequency is 4.69 eV along b, 4.49 along a and 4.44 along c, with a root mean square of 4.54. On their own k-mesh, these sums have 0.40 states per eV and atom at the Fermi level.", "The resistivity times λ is 15.1 × 10⁻¹⁶ Ω m² along b, 15.7 along a and 15.9 along c, with a harmonic mean of 15.6."]}, "run_times": {"this_property": ["r²SCAN single point with band energies, 25 runs (12 atoms, 240 k-points): from 9 s (bands at 66 k-points) to 36 s (bands at 889 k-points) on 16 vCPUs (AMD EPYC), summing to 12 min.", "BoltzTraP2, band interpolation and Boltzmann transport, 4 runs (12 atoms): from 5 s (9 bands, 66 irreducible k-points) to 13 s (11 bands, 1,178 irreducible k-points) on 4 vCPUs (AMD EPYC), summing to 35 s.", "BoltzTraP2, band interpolation and Boltzmann transport, 2 runs (12 atoms, 11 bands): 42 s (3,306 irreducible k-points) and 6.4 min (9,786 irreducible k-points) on 32 vCPUs (AMD EPYC).", "Together these used 6.9 vCPU-hours."]}}